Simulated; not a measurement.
{"formula": "Au3In2", "space_group": "P-3m1", "property": "surface energy and work function", "of": {"face": "(1 0 -1 0)", "terminations": ["Au, with AuIn at 1.33 Å beneath it as cut", "AuIn, with AuIn at 1.33 Å beneath it as cut"]}, "method": {"name": "r²SCAN on a slab", "program": "dft", "known_error": "In our r²SCAN tests, work functions were 0.2 eV too low on average and up to 0.7 (37 faces of 16 crystals), and five elements' mean surface energies within 21% of measurement; compounds' are untested."}, "notes": ["The surface stress is rough: in our test on one face of a metal, it went from 0.8 to 1.9 N/m with the mesh and the thickness.", "The cut breaks 18.8 Au–In (2.76 to 3.24 Å), 11.3 Au–Au (2.89 Å) and 3.8 In–In (3.36 Å) bonds per nm², for the two new faces together.", "The slab's two sides differ, so its energy and stress are their means, and any pair of numbers is in the order of the terminations.", "The slab is bare and stoichiometric. A learned potential (PET-OMat) chose its cut and starting positions, from which r²SCAN relaxed it, with its middle held. A reconstruction may have been missed, and no other thickness was tried.", "The values leave out spin–orbit coupling."], "structure": {"cell": {"a": 4.616, "c": 5.748}, "sites": [["Au", "1a", 0, 0, 0], ["Au", "2d", "1/3", "2/3", 0.1944], ["In", "2d", "1/3", "2/3", 0.6786]], "relaxed_in": "r²SCAN", "starting_structure": "a calculated one from the Materials Project", "slab": {"atoms": 20, "thickness_A": 16.0, "surface_cell": {"a": 4.62, "b": 5.75, "gamma": 90.0}}}, "values": {"mean_surface_energy_J_per_m2": 0.78, "work_function_eV": [4.62, 4.24], "mean_tensile_surface_stress_averaged_over_directions_N_per_m": 0.9, "outer_atoms_move_out_from_slab_middle_A": [{"Au": -0.31}, {"Au": -0.31, "In": 0.07}]}, "ground_state": {"method": "r²SCAN", "program": "dft", "energy_above_hull_meV_per_atom": 7, "magnetic_order": "none"}, "notes_on_the_results": {"notes": ["Another cut of this face gives 0.82 J/m², as the mean of its two sides.", "Another cut of this face gives 0.81 J/m²."]}, "run_times": {"this_property": ["The learned potential PET-OMat, screening and relaxations of candidate slabs, 3 runs (at most 112 atoms): from 49 s (1 face) to 4.5 min (13 faces) on 16 vCPUs, summing to 6.5 min.", "r²SCAN relaxation in a fixed cell, 5 runs (cell with vacuum): from 15 s (15 atoms, 64 k-points, 4 steps) to 11 min (40 atoms, 28 k-points, 9 steps) on 16 vCPUs (AMD EPYC), summing to 26 min.", "r²SCAN single point, 4 runs: from 13 s (5 atoms, 12×12×12 k-mesh) to 2.0 min (5 atoms, 2,880 k-points) on 4 vCPUs (AMD EPYC), summing to 4.5 min.", "r²SCAN single point, 6 runs: from 34 s (25 atoms, 144 k-points, cell with vacuum) to 2.4 min (40 atoms, 60 k-points, cell with vacuum) on 16 vCPUs, summing to 8.8 min.", "Together these used 11 vCPU-hours.", "These runs were for 5 cuts of its faces together."]}}